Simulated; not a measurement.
{"formula": "Ru2Rh", "space_group": "C2/m", "property": "relaxed structure and formation energy", "method": {"name": "r²SCAN", "program": "dft", "known_error": "On alloys and other crystals with few anions or none in our tests, it missed measured formation enthalpies by 0.05 eV per atom and volumes by 1.5% on average. Its competing phases and elements may have used any of our builds. Put on one zero, their energies agreed within 0.13 meV per atom in nine of ten, but about one magnetic run in fifty ended in another state."}, "notes": ["A learned potential took the relaxation's first steps, and DFT finished it. No distortion of lower symmetry was looked for, except any that an order of spins or orbitals brings, so the crystal may be unstable against one.", "The hull is built from a list of measured and predicted phases of these elements, in the same method. Most of those were relaxed by a learned potential and then loosely by DFT, which in a few left the potential's cell as it was.", "In our tests the cohesive energies of 22 transition metals missed by 0.4 eV per atom on average, and a compound carries its elements' errors in proportion.", "The states at the Fermi level are averaged over about 0.1 eV.", "A label such as Ru1 counts that element's sites, in the structure's order.", "The formation energy is relative to hcp Ru and fcc Rh."], "structure": {"cell": {"a": 9.766, "b": 2.703, "c": 6.345, "beta": 103.64}, "sites": [["Ru", "4i", 0.1419, 0, 0.0293], ["Ru", "4i", 0.1975, 0, 0.6416], ["Rh", "4i", 0.4729, 0, 0.6958]], "relaxed_in": "r²SCAN", "before_relaxation": {"source": "a calculated one from the Alexandria database", "space_group": "C2/m", "cell": {"a": 9.871, "b": 2.728, "c": 6.411, "beta": 103.76}, "sites": [["Ru", "4i", 0.1419, 0, 0.029], ["Ru", "4i", 0.1972, 0, 0.6416], ["Rh", "4i", 0.4724, 0, 0.6954]]}}, "values": {"formation_energy_eV_per_atom": 0.005, "energy_above_hull_meV_per_atom": 14, "cohesive_energy_eV_per_atom": 6.01, "band_gap_eV": 0.0, "states_at_fermi_level_per_eV_per_atom": 0.93, "unenhanced_sommerfeld_coefficient_mJ_per_K2_per_mol_of_atoms": 2.18, "density_g_per_cm3": 12.45, "volume_Å3_per_atom": 13.56, "magnetic_order": "none", "dimensions_of_bonding": 3, "is_polar": false, "nearest_neighbours_Å": {"Ru–Ru": 2.61, "Ru–Rh": 2.63}, "neighbours": {"Ru1": "8 Ru at 2.61 to 2.71 Å and 4 Rh (2 at 2.65 and 2 at 2.72 Å) [anticuboctahedron]", "Ru2": "5 Rh (1 at 2.63, 2 at 2.67 and 2 at 2.74 Å) and 7 Ru (3 at 2.64, 2 at 2.66 and 2 at 2.70 Å) [anticuboctahedron]", "Rh": "9 Ru at 2.63 to 2.74 Å and 3 Rh (1 at 2.66 and 2 at 2.70 Å) [anticuboctahedron]"}, "lowest_mixture_of_other_formulas": [{"formula": "RuRh", "space_group": "P-3m1", "share_of_atoms": 0.667, "formation_energy_eV_per_atom": -0.008, "structure_is_from": "Alexandria"}, {"formula": "Ru", "share_of_atoms": 0.333}], "energy_above_that_mixture_meV_per_atom": 11}, "notes_on_the_results": {"notes": ["The crystal lies 14 meV per atom above another structure of this formula, one from Alexandria in space group Cmcm. That structure has a formation energy of −0.008 eV per atom and 13.6 Å³ per atom, and is listed with 6 atoms in its primitive cell. On its own mesh of k-points, that structure's gap is zero in r²SCAN.", "No lower state came from starting with parallel or opposed spins."]}, "run_times": {"relaxation_and_ground_state": ["The learned potential PET-MAD, first guess at the structure, which DFT may not use (6 atoms): 15 s on 4 vCPUs (AMD EPYC).", "r²SCAN single point, 14 runs (6 atoms): from 8 s (120 k-points, spin-polarised) to 37 s (480 k-points, spin-polarised, light settings) on 4 vCPUs, summing to 4.4 min.", "r²SCAN single point, 4 runs (12 atoms, 240 k-points, spin-polarised, light settings): 10 to 17 s each on 16 vCPUs (AMD EPYC), summing to 56 s.", "r²SCAN relaxation (6 atoms, 480 k-points, 5 steps): 10 s on 16 vCPUs (AMD EPYC).", "r²SCAN single point with band energies (6 atoms, 576 k-points, bands at 776 k-points): 9 s on 16 vCPUs (AMD EPYC).", "Together these used 39 vCPU-minutes."]}}